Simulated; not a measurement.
{"material": "amorphous SiO₂/largely crystalline HfO₂ with an oxide layer of 75% P and 25% Li", "family": "dipole layers between amorphous silica and largely crystalline hafnia", "design": {"dopant": "Li", "codopant": "P", "share": 75}, "added_cations_1e14_per_cm2": {"Li": 1.81, "P": 5.44}, "method": "Learned potentials made this structure. NEP89 quenched the two films, and PET-MAD relaxed them, and then, with every mass set to 25 u, melted the middle of the stack at 5000 K, held it at 3200 K for 4.5 ps, cooled it to 1400 K in 9 ps and then to 100 K, and relaxed it. r²SCAN at 500 eV (PAW, Γ point, dipole correction) then relaxed it for up to 12 steps, towards 0.12 eV/Å. Atoms tagged 0 stayed where the potentials put them, and those tagged 2 moved as one body. The undoped stacks' and crystalline oxides' values were calculated beforehand in the DFT code, with the same PAW files. A threshold shift is the vacuum step of a blank, which is the same stack with a layer of HfO₂, less this stack's. In trials with P alone, no chain of bonds joined the silica to the hafnia in 3 of 16 cells. The shift of such a cell is that of two separate faces with the oxide between them, and not of a bonded gate stack.", "check_against_measurements": "This method missed its check: for six elements, differences between mean shifts were 0.32 V off, where 0.25 was allowed and predicting no change gives 0.44. That supports a large change's direction, and not its size. The other quantities are unchecked. No measured shift was compared for Li. No measured shift was compared for P.", "limits": "There is no silicon channel, gate metal or fixed charge, and the layer was put at the interface by hand. The potentials have no explicit long-range electrostatics. PET-MAD's energies favour large dipoles more than r²SCAN's do, so it probably exaggerates differences between layers. The slab's free faces can set its gap. The melt's height is fixed by an assumed volume for each oxide, which the added thickness mostly repeats.", "note": "This is one small glass. Its step scatters from glass to glass by 0.6 to 1.2 V, depending on the layer, so only the mean of many is a prediction. A state's shares are as the DFT code divides it among the atoms, and another division would give other shares.", "zero_of_the_shifts": "The blank only adds HfO₂ to HfO₂, which should shift nothing, yet its vacuum step lies 0.26 ± 0.05 V from that of the stack with no layer, for an unknown cause. So the zero of these shifts is unsure by about that much, and those from the blank were mostly more negative than the measured ones.", "threshold_shift_of_all_cells_V": {"mean": -0.681, "standard_error": 0.123, "cells": 127, "mean_from_the_stack_with_no_layer": -0.417}, "r2SCAN": {"vacuum_step_hafnia_less_silica_eV": -1.887, "slab_gap_eV": 3.41, "highest_filled_state_shares": {"Si": 0.05, "O": 0.95, "Hf": 0.0, "P": 0.0, "Li": 0.0}, "lowest_empty_state_shares": {"Si": 0.0, "O": 0.47, "Hf": 0.53, "P": 0.0, "Li": 0.0}, "threshold_shift_V": 0.347, "largest_force_left_eV_per_angstrom": 0.112, "dopants": {"Li": {"effective_coordination_number": 3.79, "oxygen_bond_angstrom": 1.991, "share_of_its_oxygens_on_Si": 0.22, "share_of_its_oxygens_on_Hf": 0.67}, "P": {"effective_coordination_number": 3.93, "oxygen_bond_angstrom": 1.537, "share_of_its_oxygens_on_Si": 0.17, "share_of_its_oxygens_on_Hf": 0.7}}, "Si_O_Si_bridges": 46, "oxygens_on_one_Si": 5, "O_O_bonds": 0}, "structure_from_the_learned_potentials": {"cell_angstrom": [10.5, 10.5, 30.0], "elements": "Si O Si O O O O Si Si Si O Si Si O O O O O Si O O O Si Si O O Si O O Si Si O Si O O O O O Si O O Si O O O O O Si Si O O O O Si Si O O O O O O Si Si O O O O Si O Si O O O Hf Hf O Hf Hf O Hf Hf O O O O O O O O O Hf Hf Hf O O O O O O O Hf Hf Hf Hf O O O O Hf O O O Hf O O Hf O O O O O Hf O O O O O Hf O O O O Hf O Hf Hf Hf Hf O O O O O Hf P O O O O O O O P P P O O O O Li P Li O O O O P O", "tags": "111110010000110110011101010101100001001110000101001011000001110010111011222111211211211111222111121211121212111112122212112122121112111112111221111111111111111111111111", "positions_angstrom": [[6.759, 6.435, 9.993], [10.261, 9.902, 12.244], [1.736, 4.509, 10.6], [3.427, 1.072, 12.139], [7.428, 0.014, 10.196], [4.228, 0.771, 6.091], [3.615, 0.023, 8.445], [9.93, 6.256, 10.176], [8.544, 1.323, 6.207], [1.654, 8.799, 6.711], [7.317, 7.693, 6.188], [6.32, 3.353, 6.243], [6.809, 5.304, 12.795], [7.136, 2.955, 10.195], [10.498, 6.438, 8.632], [6.184, 5.526, 11.352], [8.4, 5.885, 10.37], [3.289, 8.769, 6.542], [4.272, 9.977, 7.06], [6.984, 7.983, 10.46], [0.661, 1.684, 12.116], [9.65, 7.989, 13.659], [1.027, 1.058, 5.922], [5.737, 2.856, 9.287], [3.034, 5.487, 8.108], [4.941, 1.608, 9.963], [7.544, 6.204, 6.83], [10.274, 7.655, 10.988], [8.376, 9.32, 8.071], [4.89, 0.965, 11.459], [7.312, 2.564, 11.753], [3.107, 3.1, 7.217], [0.102, 6.146, 7.052], [7.594, 2.522, 5.658], [7.888, 10.376, 5.791], [8.642, 1.642, 12.152], [9.104, 5.886, 6.524], [1.35, 9.315, 8.253], [2.132, 1.76, 11.454], [9.811, 0.536, 9.953], [0.314, 5.142, 11.004], [2.081, 4.222, 7.752], [1.308, 1.248, 7.528], [0.946, 4.78, 6.745], [2.177, 1.953, 5.144], [2.396, 3.34, 11.501], [8.712, 1.345, 7.851], [6.811, 9.346, 11.181], [7.343, 9.203, 6.791], [6.665, 4.953, 6.25], [5.978, 1.839, 12.289], [1.139, 9.95, 5.664], [5.342, 9.909, 11.523], [4.013, 5.566, 9.413], [8.544, 0.18, 8.975], [5.803, 9.532, 7.183], [6.145, 2.661, 7.721], [0.892, 7.412, 6.402], [7.179, 6.339, 8.409], [7.576, 3.812, 12.804], [1.452, 3.762, 9.168], [9.947, 0.802, 11.545], [2.012, 0.276, 8.639], [4.918, 3.121, 5.406], [2.887, 5.64, 10.594], [10.025, 1.533, 5.562], [1.916, 0.936, 10.08], [0.121, 8.357, 12.369], [4.802, 4.129, 9.449], [3.613, 2.255, 5.917], [5.1, 6.701, 9.517], [7.594, 9.073, 12.67], [2.015, 9.711, 23.007], [9.021, 8.04, 24.138], [0.282, 5.603, 22.529], [0.25, 6.391, 20.587], [9.016, 2.727, 21.922], [9.101, 2.834, 17.887], [9.03, 4.614, 23.035], [5.878, 1.258, 16.263], [5.378, 7.63, 20.252], [7.272, 6.795, 24.265], [8.244, 3.294, 16.188], [7.375, 1.19, 21.747], [5.519, 1.648, 23.712], [2.546, 6.6, 18.31], [9.057, 1.97, 19.859], [5.202, 8.159, 14.148], [3.571, 4.313, 18.257], [8.76, 9.751, 20.034], [3.762, 0.312, 23.544], [7.263, 0.312, 23.556], [5.518, 8.048, 24.131], [3.749, 6.34, 20.695], [3.763, 3.647, 21.502], [0.362, 3.513, 17.289], [2.031, 1.178, 19.709], [3.773, 9.234, 24.848], [7.149, 1.287, 14.799], [9.022, 1.644, 23.728], [0.169, 0.367, 19.791], [0.616, 4.684, 15.666], [3.959, 0.398, 19.707], [3.782, 5.607, 22.528], [5.527, 1.744, 20.092], [2.02, 1.648, 23.71], [7.268, 6.828, 20.602], [2.01, 7.141, 22.331], [5.893, 6.766, 15.64], [3.701, 1.107, 21.714], [7.29, 1.323, 17.834], [3.505, 8.888, 20.073], [2.046, 2.691, 21.954], [5.532, 4.62, 23.024], [10.238, 0.911, 17.806], [0.26, 0.31, 23.555], [5.512, 7.14, 22.325], [3.771, 6.793, 24.268], [5.911, 9.572, 19.741], [0.267, 9.23, 24.856], [5.06, 6.466, 18.606], [7.23, 0.619, 19.72], [7.261, 9.233, 24.856], [4.195, 5.87, 16.422], [2.031, 4.618, 23.026], [0.272, 6.789, 24.274], [7.281, 3.743, 21.46], [7.286, 5.604, 22.527], [0.307, 3.65, 21.489], [7.893, 6.542, 12.96], [2.411, 3.895, 15.55], [5.52, 9.713, 22.996], [8.764, 2.442, 14.535], [0.627, 8.906, 19.961], [3.092, 2.697, 16.993], [9.157, 7.771, 20.329], [5.533, 2.71, 21.918], [2.017, 8.043, 24.136], [4.584, 10.496, 15.136], [9.704, 6.003, 16.553], [0.236, 1.108, 21.702], [9.024, 7.137, 22.33], [9.015, 9.707, 23.01], [2.057, 7.431, 20.18], [2.292, 7.289, 14.17], [10.141, 3.899, 14.24], [4.953, 8.453, 16.514], [1.823, 1.153, 16.442], [8.643, 4.744, 18.533], [8.861, 7.262, 18.428], [7.236, 6.074, 16.943], [3.26, 6.272, 13.736], [8.102, 7.925, 13.597], [8.603, 5.978, 17.618], [0.45, 0.488, 16.422], [1.598, 8.014, 12.942], [4.794, 2.826, 15.993], [1.212, 6.729, 15.1], [0.451, 9.507, 16.348], [3.927, 4.676, 14.678], [3.826, 5.8, 17.932], [10.39, 7.812, 16.035], [7.615, 7.956, 15.011], [4.229, 1.048, 17.834], [10.064, 1.145, 15.329], [5.933, 5.388, 14.145], [4.438, 8.999, 15.164], [2.902, 8.575, 14.947]]}, "structure_after_r2SCAN": {"cell_angstrom": [10.5, 10.5, 30.0], "elements": "Si O Si O O O O Si Si Si O Si Si O O O O O Si O O O Si Si O O Si O O Si Si O Si O O O O O Si O O Si O O O O O Si Si O O O O Si Si O O O O O O Si Si O O O O Si O Si O O O Hf Hf O Hf Hf O Hf Hf O O O O O O O O O Hf Hf Hf O O O O O O O Hf Hf Hf Hf O O O O Hf O O O Hf O O Hf O O O O O Hf O O O O O Hf O O O O Hf O Hf Hf Hf Hf O O O O O Hf P O O O O O O O P P P O O O O Li P Li O O O O P O", "tags": "111110010000110110011101010101100001001110000101001011000001110010111011222111211211211111222111121211121212111112122212112122121112111112111221111111111111111111111111", "positions_angstrom": [[6.743, 6.485, 9.976], [10.245, 9.986, 12.239], [1.737, 4.558, 10.592], [3.404, 1.116, 12.132], [7.406, 0.061, 10.168], [4.228, 0.771, 6.091], [3.615, 0.023, 8.445], [9.919, 6.295, 10.169], [8.544, 1.323, 6.207], [1.654, 8.799, 6.711], [7.317, 7.693, 6.188], [6.32, 3.353, 6.243], [6.796, 5.397, 12.762], [7.123, 3.011, 10.165], [10.498, 6.438, 8.632], [6.151, 5.591, 11.33], [8.389, 5.934, 10.378], [3.289, 8.769, 6.542], [4.272, 9.977, 7.06], [6.964, 8.032, 10.446], [0.638, 1.771, 12.078], [9.66, 8.051, 13.616], [1.027, 1.058, 5.922], [5.722, 2.892, 9.271], [3.034, 5.487, 8.108], [4.909, 1.654, 9.946], [7.544, 6.204, 6.83], [10.242, 7.726, 10.944], [8.376, 9.32, 8.071], [4.865, 1.021, 11.443], [7.281, 2.631, 11.718], [3.107, 3.1, 7.217], [0.102, 6.146, 7.052], [7.594, 2.522, 5.658], [7.888, 10.376, 5.791], [8.618, 1.724, 12.11], [9.104, 5.886, 6.524], [1.35, 9.315, 8.253], [2.119, 1.809, 11.432], [9.804, 0.551, 9.948], [0.324, 5.209, 11.008], [2.081, 4.222, 7.752], [1.308, 1.248, 7.528], [0.946, 4.78, 6.745], [2.177, 1.953, 5.144], [2.404, 3.386, 11.487], [8.712, 1.345, 7.851], [6.788, 9.4, 11.151], [7.343, 9.203, 6.791], [6.665, 4.953, 6.25], [5.948, 1.918, 12.256], [1.139, 9.95, 5.664], [5.329, 9.97, 11.512], [4.016, 5.607, 9.399], [8.544, 0.18, 8.975], [5.803, 9.532, 7.183], [6.145, 2.661, 7.721], [0.892, 7.412, 6.402], [7.179, 6.339, 8.409], [7.549, 3.896, 12.762], [1.444, 3.789, 9.173], [9.928, 0.876, 11.525], [2.012, 0.276, 8.639], [4.918, 3.121, 5.406], [2.894, 5.682, 10.582], [10.025, 1.533, 5.562], [1.909, 0.954, 10.075], [0.112, 8.444, 12.308], [4.812, 4.178, 9.435], [3.613, 2.255, 5.917], [5.088, 6.757, 9.482], [7.613, 9.153, 12.623], [1.906, 10.036, 22.833], [8.912, 8.365, 23.963], [0.173, 5.928, 22.355], [0.153, 6.696, 20.418], [8.908, 3.046, 21.754], [9.14, 3.119, 17.756], [8.921, 4.939, 22.86], [5.742, 1.533, 16.144], [5.277, 7.932, 20.072], [7.163, 7.12, 24.091], [8.347, 3.608, 16.066], [7.268, 1.512, 21.576], [5.41, 1.972, 23.537], [2.467, 6.884, 18.151], [8.979, 2.26, 19.703], [5.228, 8.326, 14.05], [3.436, 4.568, 18.131], [8.652, 10.054, 19.868], [3.653, 0.637, 23.37], [7.154, 0.636, 23.382], [5.409, 8.373, 23.956], [3.642, 6.658, 20.527], [3.654, 3.966, 21.339], [0.448, 3.732, 17.188], [1.922, 1.481, 19.506], [3.664, 9.559, 24.673], [7.066, 1.647, 14.735], [8.913, 1.969, 23.553], [0.068, 0.656, 19.638], [0.56, 4.906, 15.506], [3.854, 0.692, 19.55], [3.673, 5.931, 22.353], [5.415, 2.045, 19.932], [1.912, 1.973, 23.535], [7.164, 7.135, 20.43], [1.901, 7.466, 22.156], [5.851, 6.924, 15.574], [3.574, 1.426, 21.544], [7.181, 1.638, 17.683], [3.402, 9.184, 19.913], [1.936, 3.018, 21.788], [5.423, 4.945, 22.85], [10.15, 1.138, 17.636], [0.152, 0.635, 23.38], [5.403, 7.465, 22.151], [3.662, 7.118, 24.094], [5.804, 9.878, 19.564], [0.158, 9.555, 24.682], [4.971, 6.695, 18.466], [7.123, 0.926, 19.545], [7.152, 9.558, 24.682], [4.107, 6.09, 16.294], [1.922, 4.943, 22.852], [0.163, 7.114, 24.1], [7.173, 4.061, 21.29], [7.178, 5.929, 22.353], [0.195, 3.971, 21.324], [7.889, 6.624, 12.919], [2.336, 4.106, 15.363], [5.411, 10.038, 22.821], [8.73, 2.68, 14.409], [0.519, 9.208, 19.829], [2.91, 2.946, 16.864], [9.067, 8.085, 20.158], [5.426, 3.029, 21.742], [1.908, 8.368, 23.962], [4.577, 10.678, 14.99], [9.665, 6.244, 16.409], [0.146, 1.427, 21.534], [8.915, 7.462, 22.155], [8.906, 10.032, 22.836], [1.953, 7.733, 20.0], [2.33, 7.446, 14.06], [10.121, 4.115, 14.063], [4.947, 8.661, 16.406], [1.738, 1.34, 16.267], [8.704, 5.017, 18.434], [8.801, 7.543, 18.263], [7.19, 6.237, 16.876], [3.311, 6.443, 13.634], [8.107, 8.006, 13.547], [8.587, 6.226, 17.495], [0.366, 0.679, 16.26], [1.612, 8.138, 12.832], [4.641, 3.083, 15.856], [1.244, 6.898, 14.991], [0.366, 9.697, 16.216], [3.925, 4.778, 14.558], [3.725, 6.042, 17.798], [10.324, 8.027, 15.762], [7.622, 8.063, 14.96], [4.108, 1.313, 17.681], [9.991, 1.321, 15.159], [5.926, 5.509, 14.111], [4.452, 9.181, 15.041], [2.918, 8.754, 14.811]]}, "run_times": ["melt and quench of 2 cells with the learned potential PET-MAD, 64 runs (168 atoms): 2,181 to 4,657 s each on 4 vCPUs (AMD EPYC, Intel Xeon).", "r²SCAN relaxation, 128 runs (168 atoms): 106 to 568 s each on 16 vCPUs (AMD EPYC, Intel Xeon).", "HSE06 single point, 4 runs (168 atoms): 390 to 736 s each on 16 vCPUs (AMD EPYC, Intel Xeon)."]}